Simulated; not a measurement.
{"material": "amorphous Al₈₃Zr₁₇ oxide", "family": "amorphous high-κ oxides", "design": {"base": "Al", "second": "Zr", "second_percent": 17, "third": null, "third_percent": 0, "fourth": null, "fourth_percent": 0, "nitrogen": 0}, "nominal_atomic_percent": {"Al": 32.11, "O": 61.32, "Zr": 6.58}, "method": "One cell of this glass, which learned potentials quenched from the melt and DFT then relaxed. One cell's values scatter about the glass's. Springs kept the hot anions from pairing. So fast a quench leaves more disorder than a real glass has, and the composition may really crystallise or unmix. VASP then calculated the cells in r²SCAN+rVV10 at one k-point, without spin. A cell counts as relaxed if no force is over 0.15 eV/Å. A learned potential proposes how the ions follow a strain or a field, and directions in which it slides are pinned. That can leave one cell's modulus a fifth too high. The moduli are Voigt's averages, an upper bound. Neighbours are counted within 1.32 times the cation's usual distance to its three nearest anions, and their means are over the cations. The mean bond length averages each kind of bond's median. The formation energy is from the elements' crystals and molecules, whose runs had their own cutoff and k-meshes, with no correction. The electrons' responses are plain r²SCAN's. The spectrum is of independent electrons on a finer mesh, with the empty bands raised by HSE06's shift. Tauc's line is fitted where α is 30,000 to 200,000 per cm, and no gap is given where it ends well below the cells' lowest transitions. The index is at 633 nm, from ε∞ in a finite field, with that spectrum's dispersion.", "check_against_measurements": {"summary": "Against measurements on dense films and bulk glasses of oxides and oxynitrides, this method's mean error, and its root-mean-square error in a change, were: density 1% low and 5% (45 cases); Young's modulus 18% low and 21% (29 cases); index 1% high and 3% (34 cases); dielectric constant κ 3% low and 37% (76 cases); Tauc gap 13% low and 23% (31 cases, and 1 with no value). Over amorphous materials of all sorts, they were 1% high and 2% for 50 bond lengths, and 1% high and 13% for 53 coordination numbers. No formation energy or thermal conductivity was compared.", "properties": {"density": {"bar": "met", "least_change_taken_as_resolved": "12%"}, "Young's modulus": {"bar": "missed, with an error in a change of 21% (23% among films), against a bar of 11% and 64% for predicting no change", "least_change_taken_as_resolved": "26%"}, "refractive index": {"bar": "missed, with an error in a change of 4.1% among films, against a bar of 3.5% and 19% for predicting no change", "least_change_taken_as_resolved": "7%"}, "dielectric constant κ": {"bar": "missed, with an error in a change of 37% (45% among films), against a bar of 15% and 90% for predicting no change", "least_change_taken_as_resolved": "57%"}, "Tauc gap": {"bar": "missed, with an error in a change of 23%, against a bar of 9% and 39% for predicting no change", "least_change_taken_as_resolved": "26%"}, "mean bond length": {"bar": "missed, with an error in a change of 2.7% among films, against a bar of 2% and 22% for predicting no change", "least_change_taken_as_resolved": "4%"}, "mean coordination number": {"bar": "missed, with an error in a change of 13% (15% among films), against a bar of 10% and 69% for predicting no change", "least_change_taken_as_resolved": "17%"}}}, "atoms_in_the_cell": {"Al": 32, "O": 62, "Zr": 7}, "density_g_per_cm3": 3.886, "youngs_modulus_gpa": 175.977, "mean_coordination": 5.077, "mean_bond_length_angstrom": 1.896, "formation_energy_ev_per_atom": -3.317, "bulk_modulus_gpa": 134.735, "shear_modulus_gpa": 68.617, "failures": [], "structure_from_the_learned_potential": {"cubic_cell_side_angstrom": 10.221, "positions_angstrom": {"Al": [[7.541, 8.356, 2.546], [5.381, 5.464, 5.624], [2.563, 6.959, 4.898], [0.132, 2.47, 6.305], [6.988, 0.183, 6.869], [2.316, 8.947, 7.362], [8.843, 4.231, 8.435], [9.904, 6.495, 4.337], [8.371, 3.892, 4.593], [3.087, 9.733, 2.212], [3.452, 2.407, 0.598], [2.649, 4.139, 5.618], [0.857, 9.363, 4.467], [3.858, 5.035, 2.993], [0.88, 3.922, 3.019], [5.515, 2.635, 5.543], [6.759, 5.373, 9.818], [8.54, 3.609, 1.222], [0.221, 0.876, 2.017], [7.233, 5.802, 2.461], [9.021, 7.08, 9.979], [0.271, 1.903, 9.508], [3.895, 5.041, 8.782], [1.647, 6.031, 0.832], [3.934, 9.455, 9.499], [5.85, 3.453, 2.18], [5.525, 0.611, 2.087], [9.765, 8.457, 7.181], [0.715, 9.134, 10.181], [2.512, 1.841, 4.01], [7.752, 7.88, 5.434], [4.648, 7.122, 1.136]], "O": [[3.836, 8.683, 0.893], [0.633, 1.72, 7.808], [5.672, 5.032, 2.929], [1.435, 9.784, 1.557], [5.066, 6.022, 9.964], [8.075, 9.03, 6.793], [8.34, 6.853, 3.449], [1.899, 2.339, 9.986], [9.08, 2.295, 5.051], [3.791, 1.075, 1.741], [0.59, 7.375, 0.451], [1.082, 7.58, 4.003], [6.407, 6.899, 5.879], [7.518, 9.105, 4.21], [2.021, 9.666, 9.074], [6.236, 1.173, 0.448], [9.84, 10.18, 3.475], [6.198, 7.279, 2.013], [2.634, 4.033, 7.48], [6.804, 4.085, 5.403], [7.914, 4.15, 2.871], [9.443, 8.689, 8.974], [2.448, 4.21, 3.766], [2.335, 5.618, 9.442], [9.646, 5.733, 8.884], [9.853, 4.033, 7.017], [7.349, 6.844, 8.943], [1.274, 2.187, 2.759], [4.06, 6.254, 4.391], [5.059, 2.227, 7.243], [4.083, 3.546, 1.854], [5.584, 9.363, 6.677], [4.704, 9.557, 3.208], [8.411, 8.292, 0.976], [4.156, 1.675, 4.664], [3.039, 8.373, 5.732], [8.994, 2.045, 2.123], [4.776, 5.745, 7.381], [9.872, 0.527, 0.224], [7.104, 4.167, 8.48], [6.242, 1.978, 3.035], [9.274, 3.163, 9.808], [2.335, 0.011, 3.938], [3.044, 0.341, 6.817], [3.196, 6.238, 1.798], [6.685, 3.666, 0.628], [4.383, 4.012, 5.377], [4.229, 3.434, 9.455], [7.163, 10.022, 2.041], [0.558, 9.541, 6.176], [5.906, 9.049, 9.443], [1.129, 7.569, 7.595], [3.802, 8.182, 8.263], [1.765, 5.687, 5.799], [7.456, 1.002, 8.351], [9.965, 4.723, 4.232], [6.701, 1.19, 5.442], [1.717, 2.555, 5.501], [9.308, 7.11, 5.877], [4.123, 1.024, 9.383], [8.122, 5.597, 0.824], [0.632, 4.785, 1.563]], "Zr": [[2.912, 1.939, 7.985], [5.727, 7.583, 7.863], [6.023, 2.374, 9.058], [7.614, 9.888, 10.115], [1.112, 5.615, 7.778], [7.986, 0.917, 3.757], [4.299, 9.919, 5.208]]}}, "structure_relaxed_by_dft": {"cubic_cell_side_angstrom": 10.214, "positions_angstrom": {"Al": [[7.528, 8.347, 2.544], [5.377, 5.46, 5.623], [2.565, 6.959, 4.889], [0.135, 2.453, 6.293], [6.988, 0.188, 6.871], [2.313, 8.948, 7.35], [8.829, 4.232, 8.407], [9.903, 6.488, 4.338], [8.373, 3.888, 4.594], [3.077, 9.721, 2.218], [3.442, 2.405, 0.603], [2.648, 4.129, 5.615], [0.861, 9.361, 4.462], [3.856, 5.025, 2.993], [0.878, 3.911, 3.014], [5.515, 2.637, 5.547], [6.754, 5.372, 9.822], [8.543, 3.613, 1.217], [0.219, 0.872, 2.012], [7.229, 5.792, 2.467], [9.013, 7.077, 9.974], [0.258, 1.902, 9.499], [3.888, 5.036, 8.774], [1.643, 6.023, 0.824], [3.925, 9.451, 9.491], [5.852, 3.445, 2.181], [5.51, 0.608, 2.083], [9.763, 8.461, 7.179], [0.711, 9.126, 10.172], [2.524, 1.845, 3.995], [7.746, 7.873, 5.428], [4.64, 7.116, 1.137]], "O": [[3.829, 8.676, 0.894], [0.628, 1.712, 7.802], [5.667, 5.025, 2.932], [1.428, 9.772, 1.554], [5.058, 6.017, 9.958], [8.082, 9.037, 6.774], [8.33, 6.846, 3.459], [1.886, 2.332, 9.981], [9.078, 2.287, 5.038], [3.777, 1.073, 1.747], [0.591, 7.371, 0.448], [1.082, 7.578, 3.999], [6.406, 6.89, 5.887], [7.498, 9.098, 4.204], [2.016, 9.665, 9.063], [6.227, 1.187, 0.455], [9.83, 10.167, 3.471], [6.194, 7.264, 2.004], [2.626, 4.021, 7.476], [6.808, 4.08, 5.405], [7.91, 4.138, 2.872], [9.435, 8.686, 8.968], [2.45, 4.192, 3.76], [2.332, 5.623, 9.43], [9.63, 5.734, 8.862], [9.842, 4.021, 6.994], [7.339, 6.855, 8.958], [1.273, 2.179, 2.753], [4.06, 6.249, 4.386], [5.06, 2.209, 7.237], [4.085, 3.539, 1.851], [5.589, 9.355, 6.68], [4.702, 9.542, 3.204], [8.414, 8.29, 0.984], [4.164, 1.674, 4.654], [3.04, 8.368, 5.725], [8.989, 2.043, 2.109], [4.763, 5.743, 7.377], [9.86, 0.524, 0.221], [7.091, 4.179, 8.474], [6.24, 1.97, 3.032], [9.259, 3.169, 9.789], [2.338, 0.015, 3.937], [3.049, 0.343, 6.81], [3.189, 6.226, 1.795], [6.681, 3.672, 0.628], [4.381, 4.01, 5.385], [4.22, 3.431, 9.45], [7.147, 10.009, 2.031], [0.569, 9.544, 6.173], [5.897, 9.052, 9.443], [1.13, 7.571, 7.59], [3.8, 8.183, 8.252], [1.768, 5.683, 5.785], [7.458, 1.009, 8.348], [9.966, 4.716, 4.226], [6.703, 1.191, 5.441], [1.718, 2.545, 5.492], [9.307, 7.108, 5.875], [4.114, 1.025, 9.386], [8.128, 5.591, 0.829], [0.635, 4.774, 1.557]], "Zr": [[2.893, 1.931, 7.99], [5.721, 7.573, 7.869], [6.02, 2.377, 9.049], [7.612, 9.888, 10.12], [1.11, 5.616, 7.764], [7.975, 0.912, 3.751], [4.308, 9.917, 5.21]]}}, "run_times": ["melt and quench on the learned potential PET-MAD-S 1.6 (with VASP's single points, to correct its pressure), 6 runs (98 to 101 atoms): 3,572 to 6,512 s each on 4 vCPUs (AMD EPYC, Intel Xeon).", "r²SCAN+rVV10 relaxation in VASP, 6 runs (98 to 101 atoms): 153 to 414 s each on 16 vCPUs (AMD EPYC, Intel Xeon).", "r²SCAN response to a field in VASP, 4 runs (98 to 101 atoms): 501 to 1,371 s each on 16 vCPUs (AMD EPYC, Intel Xeon).", "r²SCAN+rVV10 force constants in VASP, 4 runs (98 to 101 atoms): 334 to 509 s each on 16 vCPUs (AMD EPYC, Intel Xeon).", "r²SCAN+rVV10 elastic constants in VASP, 5 runs (98 to 101 atoms): 514 to 1,135 s each on 16 vCPUs (AMD EPYC, Intel Xeon).", "HSE06 levels in VASP, 4 runs (98 to 101 atoms): 97 to 163 s each on 16 vCPUs (AMD EPYC, Intel Xeon).", "r²SCAN optical spectrum in VASP, 4 runs (98 to 101 atoms): 306 to 366 s each on 16 vCPUs (AMD EPYC, Intel Xeon).", "r²SCAN+rVV10 elastic constants in VASP, with no result: 842 s on 16 vCPUs (AMD EPYC)."]}